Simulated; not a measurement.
{"formula": "RuIn3", "space_group": "P4_2/mnm", "property": "point defect", "of": {"defect": "Ru vacancy"}, "method": {"name": "HSE06 supercell at one k-point, with the atoms held where r²SCAN left them after a search in PBEsol, and corrected for its size", "program": "VASP 6.6.1, with our DFT code for the band gap and the permittivities, and pydefect 0.10.1 for the correction", "known_error": "This sort of defect wasn't checked systematically, but donors' levels deeper than 0.1 eV were 0.3 eV from measured ones on average, and anion vacancies' 0.5 eV."}, "notes": ["Charges from +2 to −2 were calculated, in a supercell of 48 atoms whose images lie 9.9 Å apart. There, at one mean-value k-point, away from Γ, VASP relaxed twelve defect structures with PBEsol, and then, with r²SCAN, the best at each charge that the defect held. A relaxation stops, often at its first step in the second functional, once it is predicted to gain under 4 meV more in the first or 8 meV in the second, and that gain is counted. One that runs out of steps may have up to 50 meV left. The size correction (after Kumagai and Oba) uses a static permittivity of 35 to 39 by axis.", "The remaining notes are on the crystal's structure and ground state.", "In an intermetallic compound, boride, carbide or silicide of a transition metal, the gap in r²SCAN can be too wide as well as too narrow."], "caution": "Some of these results are doubtful; see the notes after them.", "values": {"host_band_gap_eV": 0.56}, "structure": {"cell": {"a": 7.023, "c": 7.298}, "sites": [["Ru", "4f", 0.1561, 0.1561, 0], ["In", "4c", 0, 0.5, 0], ["In", "8j", 0.3449, 0.3449, 0.2636]], "relaxed_in": "r²SCAN", "starting_structure": "a calculated one from the Materials Project"}, "ground_state": {"method": "r²SCAN", "program": "our DFT code", "energy_above_hull_meV_per_atom": 0, "magnetic_order": "none"}, "notes_on_the_results": {"notes": ["VASP then ran HSE06 on four of the defect's structures and on the perfect cell, with the atoms held. Those are the states that were stable in r²SCAN or might become so, and the hybrid hasn't tested any other charge. The valence-band top is the perfect cell's highest level, moved by r²SCAN's step from its k-point to the true top, and the gap of 0.6 eV is HSE06's by our DFT code.", "A charge of +2 isn't counted, since its last carriers are probably the band's own, which only so small a cell holds near the defect.", "As the Fermi level rises through the gap, the defect's charge seems to go from +2 to +1, then 0, then −2. (+2/+1) isn't settled, and came out 0.08 eV above the valence-band top and 0.49 eV below the conduction-band bottom. (+1/0) isn't settled, and came out 0.20 eV above the valence-band top and 0.36 eV below the conduction-band bottom. (0/−2) isn't settled: at a charge of −1, its hole might trap itself in so polar a crystal, and no distortion that would trap it was calculated. Whatever that state's energy, the charges 0 and −2 cross 0.43 eV above the valence-band top and 0.13 eV below the conduction-band bottom. The charge of 0 may not be stable at all, since the state at a charge of −1 may lie lower.", "Counting from the valence-band top, the study from r²SCAN's energies, in the same gap, has (+1/0) at 0.13 eV; (0/−2) unsettled at 0.35 eV. Not all of that study's levels are settled.", "At a charge of 0, its 8 nearest In (at first 2.65 to 2.78 Å away) move about 0.05 Å inwards, and its nearest Ru (at first 3.10 Å away) moves by under 0.05 Å on average. At a charge of +1, with one unpaired electron and 35% of the atoms' spin on one Ru, its 8 nearest In (at first 2.65 to 2.78 Å away) move about 0.05 Å inwards, and its nearest Ru (at first 3.10 Å away) moves about 0.05 Å inwards. At a charge of −2, its 8 nearest In (at first 2.65 to 2.78 Å away) move about 0.1 Å inwards, and its nearest Ru (at first 3.10 Å away) moves about 0.05 Å outwards. At a charge of +2, its 8 nearest In (at first 2.65 to 2.78 Å away) move by under 0.05 Å on average, and its nearest Ru (at first 3.10 Å away) moves about 0.1 Å inwards.", "That near the valence-band top, and at so high a charge, (+2/+1) may not lie in the gap at all, given the error of the correction for the cell's size."]}, "run_times": {"this_property": ["Our DFT code, r²SCAN single point (16 atoms, 36 k-points): 10 s on 4 vCPUs (AMD EPYC).", "Our DFT code, HSE06 single point with band energies (16 atoms, 54 k-points, bands at 7 k-points): 4.2 min on 16 vCPUs (AMD EPYC).", "Our DFT code, r²SCAN single point with band energies (16 atoms, 54 k-points, bands at 4 k-points): 9 s on 4 vCPUs (AMD EPYC).", "Our DFT code, r²SCAN DFPT Γ-point phonons, permittivity and Born charges with their ground state (16 atoms, 108 k-points, 108-point k-mesh for the density and further k-points of its own for the field's response): 2.0 min on 16 vCPUs (AMD EPYC).", "pydefect, finite-size charge corrections, 16 runs: 2 s each on 4 vCPUs (AMD EPYC), summing to 32 s.", "Its runs, timed or not, include those on the perfect crystal, and the semilocal search for the defect's structures."]}}